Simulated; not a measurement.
{"formula": "Y3Cu2", "space_group": "Cmmm", "property": "optical response and colour of a metal", "method": {"name": "r²SCAN", "program": "dft", "known_error": "In our tests on 21 metals, its reflectance near 633 nm missed the measured one by 4 percentage points in the median, but by 19 to 28 in copper, TiN and AuAl₂, and in an earlier test by 38 in VN."}, "notes": ["The spectrum is that of independent particles, without local fields or spin–orbit coupling. The free electrons' damping isn't calculated, but taken as 0.1 eV. The transitions between bands are smeared by 0.1 eV, and their lifetimes, which would smooth peaks and dips, are left out.", "A reflectance is a flat surface's at normal incidence, and the colour is that of its mirror reflection in daylight. They and ε are means over polarisations. The film is free-standing and has that mean ε, and the sunlight is AM1.5G. The sphere is far smaller than the wavelength, and a value for a range is a mean over photon energy.", "r²SCAN puts the filled d bands of Cu too high, so any transitions from them begin too low, in a true metal by some tenths of an eV.", "The lowest plasmon is taken as the first energy at which ε₁ rises through zero with an ε₂ under 2, or under 5 if that zero is sharp. The strongest peak of energy loss can lie far higher. Over 8 eV ε₁ often grazes zero, so the plasmon can be many eV wide, and another zero could have counted. Its energy hasn't been tested against measurement."], "caution": "The crystal's structure or ground state is in some doubt; see the notes after the results.", "values": {"unscreened_plasma_energy_of_free_electrons_eV": 3.02, "least_unscreened_plasma_energy_over_polarisations_eV": 2.53, "polarisation_of_plasmon_and_onset": "along a", "lowest_plasmon_eV": 12.22, "interband_onset_eV": null, "reflectance_percent": {"450 nm": 44, "550 nm": 50, "633 nm": 55, "650 nm": 55}, "permittivity_at_633_nm": {"ε1": -5.4, "ε2": 13}, "interband_ε2": {"0.5 eV": 76, "0.75 eV": 51, "1 eV": 34, "1.25 eV": 28, "1.5 eV": 19, "2 eV": 13, "3 eV": 7.7, "5 eV": 4.6}, "plasmonic_quality_−ε1/ε2_at_633_nm": 0.4, "colour_CIELAB": {"L*": 77, "a*": 1, "b*": 7, "C*": 7}, "sunlight_absorbed_by_an_opaque_piece_percent": 41, "daylight_through_a_10_nm_film_percent": 38, "width_of_hyperbolic_range_eV": 0.0, "absorption_of_a_small_sphere_in_water_um2_per_um3": {"400 to 700 nm": 25, "700 to 1350 nm": 6.9}, "mean_interband_ε2_from_800_to_2500_nm": 40}, "structure": {"cell": {"a": 4.478, "b": 14.12, "c": 3.825}, "sites": [["Y", "2a", 0, 0, 0], ["Y", "4j", 0, 0.3521, 0.5], ["Cu", "4i", 0, 0.2036, 0]], "relaxed_in": "r²SCAN", "starting_structure": "a calculated one from the Alexandria database"}, "ground_state": {"method": "r²SCAN", "program": "dft", "energy_above_hull_meV_per_atom": 36, "magnetic_order": "none"}, "notes_on_the_results": {"notes": ["The free electrons' plasma energy is 3.02 eV (3.3 along a, 2.5 along b and 3.2 along c). The plasmon is given for light polarised along a, where the crystal conducts best. That polarisation's ε₁ first rises through zero at 2.07 eV, but with an ε₂ of 6.9 that is too damped to count as a plasmon. The lowest zero that is sharp, or has little loss, is the plasmon at 12.22 eV.", "Up to 8 eV, the mean ε₂ of the transitions between bands has local peaks of 9.4 at 3.7 eV and 5.3 at 7.2 eV. For light polarised along a, the ε₂ of the transitions between bands is already over 1 at 0.3 eV, the lowest energy that is looked at, so no onset is given. A clear window, in which it stays under 1 just above the plasmon, is looked for only where the plasmon lies under 5 eV.", "At 633 nm, by axis, ε is −0.62 + 7.5i along a, −6.1 + 20i along b and −9.5 + 13i along c. Depending on the polarisation, it reflects 39% along a, 60% along b and 65% along c, a contrast of 26 points.", "The absorption of a small sphere of it in water has no strong, clear peak between 0.5 and 5 eV, but rises to 97 μm² per μm³ by 5 eV. The sphere's plasmon needs ε₁ near −3.5 and a small ε₂.", "From 2.08 eV to 3.84 eV, ε₁ is negative for one polarisation and positive for another, and that is the widest of several such stretches. But to count as hyperbolic it has to be larger in size than ε₂ in both, and no such range is 0.05 eV wide. Within that stretch it comes nearest at 2.96 eV, where ε is 5.2 + 8.0i along a, −5.9 + 9.2i along b and −0.97 + 5.9i along c.", "The remaining notes are on the crystal's structure and ground state.", "Learned potentials relaxed some other structures of this formula and put them higher, and DFT didn't calculate them, so one may still be lower."]}, "run_times": {"this_property": ["r²SCAN single point with independent-particle optics (5 atoms, 480 k-points, 50 empty bands, k·p interpolation between the k-points): 16 min on 4 vCPUs (AMD EPYC)."]}}